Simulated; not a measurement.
{"formula": "Sr2BiO4", "space_group": "Pbam", "property": "vacancy", "of": {"defect": "Bi vacancy", "charge": 0}, "method": {"name": "r²SCAN supercell, relaxed in a fixed cell", "program": "dft", "known_error": "In 25 pure metals the vacancy's energy was 0.3 eV from the measured one on average and up to 1.1 eV off; no alloy or metallic compound was checked, and of magnetic compounds only two oxides, whose O vacancies were 0.3 and 0.9 eV too high."}, "notes": ["The values leave out spin–orbit coupling."], "caution": "The crystal's structure or ground state is in some doubt; see the notes after the results.", "values": {"formation_energy_with_its_atom_put_in_its_element_eV": null, "element_as": null, "change_of_net_moment_muB": null}, "structure": {"cell": {"a": 6.163, "b": 10.285, "c": 3.577}, "sites": [["Sr", "4g", 0.0716, 0.3183, 0], ["Bi", "2b", 0, 0, 0.5], ["O", "4g", 0.2233, 0.0477, 0], ["O", "4h", 0.1393, 0.8024, 0.5]], "relaxed_in": "r²SCAN", "starting_structure": "a calculated one from the Alexandria database"}, "ground_state": {"method": "r²SCAN", "program": "dft", "energy_above_hull_meV_per_atom": 41, "magnetic_order": "none"}, "notes_on_the_results": {"notes": ["Its energy isn't settled. Of the 29 atoms over 5.0 Å away, it moves 2 by more than the 0.5 Å that is allowed. The largest such move is Bi's 0.62 Å, so the supercell may be too small for it, or the crystal unstable. The crystal itself has a lower form, into which the defect lets it relax. With the atom put back, the supercell of 56 atoms relaxes to 35 meV per atom under the crystal, or 1.98 eV in all. There O has moved furthest, by 0.21 Å, and to within 0.1 Å the space group is Pbam. It seems to shift the Fermi level of so small a supercell, which can make its energy far too high. In a supercell of 56 atoms that repeats every 9.4 Å, the calculation gave 3.84 eV for the vacancy, against rhombohedral Bi (space group R-3m). The vacancy is set against the supercell relaxed without it, which lies 1.98 eV under the undistorted crystal. A lone vacancy's energy in this crystal may be very different, so nothing here counts as a value. A learned potential (PET-OMat) finds the crystal itself ready to distort, as DFT does, so DFT started from the undistorted crystal. Other minima weren't looked for, and one may be lower.", "The remaining notes are on the crystal's structure and ground state.", "By the formula's charges, its Bi has a partly filled s shell, so in the real crystal those ions may split into two valences and open a gap. In our tests BaBiO₃, SrBiO₃ and BiO₂ were metals with one Bi site, but had gaps in lower forms with two."]}, "run_times": {"this_property": ["The learned potential PET-OMat, relaxations of a supercell with a vacancy (55 atoms, 1 defect position): 37 s on 16 vCPUs (AMD EPYC).", "r²SCAN relaxation in a fixed cell (55 atoms, 3×3×3 k-mesh, 12 steps): 5 s on one H100 GPU.", "r²SCAN relaxation in a fixed cell (56 atoms, 3×3×3 k-mesh, 8 steps): 29 s on 16 vCPUs (AMD EPYC 9R45).", "r²SCAN single point, 2 runs (14 atoms): 12 s (108 k-points) and 21 s (600 k-points) on 4 vCPUs.", "r²SCAN single point, 2 runs (150 k-points): 85 s (55 atoms) and 86 s (56 atoms) on 16 vCPUs (AMD EPYC).", "Together these used 65 vCPU-minutes and 5 s of an H100.", "Its runs, timed or not, include those on the perfect crystal, but not any shared ones behind its element's energy."]}}